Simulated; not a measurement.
{"material": "amorphous Ta₅₅W₃₄Ge₁₁ oxide", "family": "optical oxide films and glasses", "design": {"base": "Ta", "second": "W", "second_percent": 34, "third": "Ge", "third_percent": 11, "fourth": null, "fourth_percent": 0}, "nominal_atomic_percent": {"Ge": 3.04, "O": 72.34, "Ta": 15.21, "W": 9.41}, "method": "One cell of this glass, which learned potentials quenched from the melt and DFT then relaxed. One cell's values scatter about the glass's. Springs kept the hot anions from pairing. So fast a quench leaves more disorder than a real glass has, and the composition may really crystallise or unmix. VASP then calculated the cells in r²SCAN+rVV10 at one k-point, without spin. A cell counts as relaxed if no force is over 0.15 eV/Å. A learned potential proposes how the ions follow a strain or a field, and directions in which it slides are pinned. That can leave one cell's modulus a fifth too high. The moduli are Voigt's averages, an upper bound. Neighbours are counted within 1.32 times the cation's usual distance to its three nearest anions, and their means are over the cations. The mean bond length averages each kind of bond's median. The formation energy is from the elements' crystals and molecules, whose runs had their own cutoff and k-meshes, with no correction. The electrons' responses are plain r²SCAN's. The spectrum is of independent electrons on a finer mesh, with the empty bands raised by HSE06's shift. Tauc's line is fitted where α is 30,000 to 200,000 per cm, and no gap is given where it ends well below the cells' lowest transitions. The index is at 633 nm, from ε∞ in a finite field, with that spectrum's dispersion.", "check_against_measurements": {"summary": "Against measurements on dense films and bulk glasses of oxides and oxynitrides, this method's mean error, and its root-mean-square error in a change, were: density 1% low and 5% (45 cases); Young's modulus 18% low and 21% (29 cases); index 1% high and 3% (34 cases); dielectric constant κ 3% low and 37% (76 cases); Tauc gap 13% low and 23% (31 cases, and 1 with no value). Over amorphous materials of all sorts, they were 1% high and 2% for 50 bond lengths, and 1% high and 13% for 53 coordination numbers. No formation energy or thermal conductivity was compared.", "properties": {"density": {"bar": "met", "least_change_taken_as_resolved": "12%"}, "Young's modulus": {"bar": "missed, with an error in a change of 21% (23% among films), against a bar of 11% and 64% for predicting no change", "least_change_taken_as_resolved": "26%"}, "refractive index": {"bar": "missed, with an error in a change of 4.1% among films, against a bar of 3.5% and 19% for predicting no change", "least_change_taken_as_resolved": "7%"}, "dielectric constant κ": {"bar": "missed, with an error in a change of 37% (45% among films), against a bar of 15% and 90% for predicting no change", "least_change_taken_as_resolved": "57%"}, "Tauc gap": {"bar": "missed, with an error in a change of 23%, against a bar of 9% and 39% for predicting no change", "least_change_taken_as_resolved": "26%"}, "mean bond length": {"bar": "missed, with an error in a change of 2.7% among films, against a bar of 2% and 22% for predicting no change", "least_change_taken_as_resolved": "4%"}, "mean coordination number": {"bar": "missed, with an error in a change of 13% (15% among films), against a bar of 10% and 69% for predicting no change", "least_change_taken_as_resolved": "17%"}}}, "atoms_in_the_cell": {"Ge": 3, "O": 73, "Ta": 16, "W": 9}, "density_g_per_cm3": 6.313, "youngs_modulus_gpa": 72.703, "mean_coordination": 5.286, "mean_bond_length_angstrom": 1.902, "formation_energy_ev_per_atom": -2.612, "bulk_modulus_gpa": 58.031, "shear_modulus_gpa": 28.154, "failures": [], "structure_from_the_learned_potential": {"cubic_cell_side_angstrom": 11.63, "positions_angstrom": {"Ge": [[11.44, 6.508, 7.532], [0.972, 11.461, 0.795], [2.128, 4.64, 6.634]], "O": [[9.182, 1.189, 11.427], [4.882, 7.972, 7.54], [7.741, 5.071, 10.595], [6.653, 8.859, 5.357], [9.967, 8.693, 5.662], [2.784, 9.297, 8.945], [8.02, 8.488, 0.853], [4.739, 10.807, 7.823], [7.211, 0.138, 6.707], [7.336, 6.924, 7.07], [3.632, 3.133, 10.622], [1.682, 2.95, 6.117], [11.063, 3.219, 11.547], [1.925, 3.364, 1.497], [10.029, 9.123, 8.464], [0.166, 8.412, 3.522], [2.984, 9.356, 3.768], [7.009, 1.981, 0.952], [9.537, 6.93, 2.11], [4.929, 0.784, 10.884], [0.121, 6.254, 9.28], [7.997, 0.241, 2.616], [3.607, 2.337, 4.03], [9.138, 9.495, 3.027], [9.906, 11.26, 6.947], [10.19, 4.085, 9.225], [11.621, 1.247, 1.323], [2.65, 6.437, 6.828], [0.83, 10.075, 1.753], [1.631, 0.252, 3.529], [5.065, 5.05, 9.527], [0.842, 10.77, 7.882], [6.119, 9.645, 2.746], [10.097, 5.907, 11.438], [1.286, 1.817, 10.468], [8.063, 5.128, 1.7], [0.55, 8.066, 7.242], [4.339, 7.863, 2.234], [2.842, 9.279, 6.451], [6.285, 5.113, 5.221], [10.315, 1.324, 9.076], [11.149, 4.646, 2.199], [2.627, 0.39, 6.11], [7.96, 1.906, 4.62], [2.713, 4.278, 8.323], [9.712, 6.578, 7.57], [3.055, 0.757, 8.918], [7.18, 10.937, 0.296], [8.678, 4.381, 4.683], [4.945, 10.501, 5.152], [8.326, 7.451, 10.136], [7.732, 0.369, 9.395], [6.228, 2.978, 3.157], [9.251, 2.968, 2.508], [6.32, 6.576, 0.6], [4.691, 5.03, 2.862], [1.423, 4.673, 10.68], [10.449, 6.167, 4.292], [8.705, 2.418, 7.089], [6.603, 2.638, 9.871], [0.408, 5.128, 6.667], [2.626, 0.275, 0.398], [4.949, 7.255, 4.745], [0.575, 2.559, 3.698], [11.517, 11.333, 11.014], [5.779, 2.812, 5.76], [0.381, 10.331, 5.284], [3.48, 4.594, 5.438], [2.935, 6.69, 9.352], [7.324, 9.331, 7.947], [3.598, 5.696, 0.099], [8.0, 6.981, 4.19], [7.248, 4.366, 7.699]], "Ta": [[7.593, 3.383, 5.841], [7.714, 10.01, 1.911], [2.737, 10.867, 7.664], [4.733, 6.274, 1.472], [8.3, 6.645, 0.461], [8.599, 7.947, 8.4], [11.147, 9.751, 6.927], [9.443, 5.108, 3.031], [6.793, 0.898, 11.038], [4.815, 3.829, 4.407], [2.093, 1.656, 4.821], [10.038, 7.987, 3.913], [6.132, 10.251, 6.762], [4.838, 9.014, 4.007], [1.268, 10.005, 3.657], [8.693, 0.711, 7.809]], "W": [[6.724, 6.938, 5.413], [0.341, 3.022, 1.984], [3.158, 7.948, 7.701], [3.044, 1.44, 10.564], [6.698, 4.329, 9.402], [3.069, 5.035, 9.979], [10.775, 1.416, 10.784], [11.129, 4.912, 10.384], [7.732, 2.031, 2.753]]}}, "structure_relaxed_by_dft": {"cubic_cell_side_angstrom": 11.601, "positions_angstrom": {"Ge": [[11.379, 6.486, 7.517], [0.996, 11.359, 0.782], [2.104, 4.581, 6.649]], "O": [[9.193, 1.107, 11.364], [4.853, 7.647, 7.807], [7.703, 5.116, 10.509], [6.412, 8.839, 5.465], [9.911, 8.723, 5.641], [2.788, 9.283, 8.939], [7.897, 8.434, 0.868], [4.792, 10.827, 7.793], [7.267, 0.362, 6.655], [7.277, 6.927, 7.089], [3.617, 3.124, 10.608], [1.661, 2.911, 6.068], [10.998, 3.169, 11.565], [1.923, 3.203, 1.489], [9.99, 9.16, 8.443], [0.149, 8.362, 3.535], [2.961, 9.338, 3.866], [7.086, 2.033, 0.886], [9.464, 6.919, 2.104], [4.938, 0.804, 10.858], [0.065, 6.239, 9.28], [7.949, 0.272, 2.586], [3.561, 2.31, 4.005], [9.17, 9.519, 2.954], [9.92, 11.292, 6.887], [10.111, 4.044, 9.233], [11.576, 1.162, 1.289], [2.581, 6.385, 6.818], [0.839, 9.949, 1.712], [1.629, 0.229, 3.419], [4.992, 5.091, 9.497], [0.876, 10.739, 7.833], [6.148, 9.616, 2.809], [10.029, 5.892, 11.431], [1.292, 1.792, 10.475], [8.083, 5.042, 1.649], [0.535, 8.046, 7.216], [4.334, 7.896, 2.287], [3.034, 9.187, 6.466], [6.28, 5.076, 5.199], [10.372, 1.344, 9.031], [11.234, 4.67, 2.154], [2.623, 0.333, 6.063], [8.054, 1.924, 4.57], [2.664, 4.226, 8.345], [9.649, 6.606, 7.565], [3.052, 0.726, 8.894], [7.152, 10.924, 0.276], [8.636, 4.413, 4.576], [5.032, 10.688, 5.035], [8.252, 7.497, 10.108], [7.773, 0.466, 9.33], [6.249, 2.962, 3.127], [9.367, 2.944, 2.466], [6.258, 6.462, 0.656], [4.65, 5.006, 2.891], [1.359, 4.611, 10.69], [10.396, 6.166, 4.278], [8.842, 2.548, 7.028], [6.535, 2.684, 9.838], [0.368, 5.063, 6.706], [2.649, 0.211, 0.385], [4.883, 7.208, 4.746], [0.5, 2.485, 3.686], [11.533, 11.246, 10.944], [5.827, 2.752, 5.707], [0.377, 10.336, 5.256], [3.53, 4.514, 5.52], [2.77, 6.647, 9.386], [7.317, 9.416, 7.819], [3.521, 5.686, 0.142], [7.917, 7.127, 4.248], [7.171, 4.342, 7.632]], "Ta": [[7.63, 3.387, 5.785], [7.691, 9.995, 1.888], [2.779, 10.783, 7.635], [4.652, 6.276, 1.526], [8.222, 6.609, 0.449], [8.534, 8.002, 8.368], [11.12, 9.744, 6.914], [9.504, 5.075, 2.948], [6.824, 0.926, 10.979], [4.798, 3.756, 4.402], [2.042, 1.593, 4.782], [9.968, 7.984, 3.902], [6.171, 10.455, 6.654], [4.827, 9.033, 4.065], [1.246, 9.956, 3.638], [8.788, 0.838, 7.769]], "W": [[6.634, 6.894, 5.437], [0.307, 2.957, 1.959], [3.148, 7.831, 7.769], [3.069, 1.401, 10.547], [6.629, 4.365, 9.34], [3.019, 4.986, 10.011], [10.806, 1.374, 10.761], [11.06, 4.89, 10.375], [7.776, 2.064, 2.713]]}}, "run_times": ["melt and quench on the learned potential PET-MAD-S 1.6 (with VASP's single points, to correct its pressure), 6 runs (98 to 101 atoms): 8,187 to 12,765 s each on 4 vCPUs (AMD EPYC).", "r²SCAN+rVV10 relaxation in VASP, 6 runs (98 to 101 atoms): 1,130 to 4,461 s each on 16 vCPUs (AMD EPYC).", "r²SCAN response to a field in VASP, 4 runs (98 to 101 atoms): 2,803 to 4,700 s each on 16 vCPUs (AMD EPYC).", "r²SCAN response to a field in VASP (again, by damped steps, as the Born charges had missed their sum rule), 2 runs (101 atoms): 4,470 to 6,234 s each on 16 vCPUs (AMD EPYC).", "r²SCAN+rVV10 force constants in VASP, 4 runs (98 to 101 atoms): 1,278 to 2,250 s each on 16 vCPUs (AMD EPYC).", "r²SCAN+rVV10 elastic constants in VASP, with no result: 2,708 s on 16 vCPUs (AMD EPYC).", "HSE06 levels in VASP, 4 runs (98 to 101 atoms): 343 to 376 s each on 16 vCPUs (AMD EPYC, Intel Xeon).", "r²SCAN optical spectrum in VASP, 4 runs (98 to 101 atoms): 747 to 1,417 s each on 16 vCPUs (AMD EPYC, Intel Xeon).", "r²SCAN+rVV10 elastic constants in VASP, 5 runs (98 to 101 atoms): 2,672 to 3,819 s each on 16 vCPUs (AMD EPYC)."]}